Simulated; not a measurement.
{"formula": "CaMg3Ga", "space_group": "P2_1/m", "property": "Bader charges", "method": {"name": "r²SCAN, with Bader's analysis of the density", "program": "our DFT code", "known_error": "In our tests on over 100 crystals, our DFT code's and VASP's mean charges of an element differed by 0.01 e in the median, and by about 0.3 e at most, in perchlorates, where our DFT code's match a calculation with all the electrons."}, "notes": ["Sites are numbered by element in the order of the structure's list, and are given only where an element's atoms differ by 0.05 e or more.", "A Bader charge is not an oxidation state: in a salt it's usually smaller, and in an alloy it also counts how the atoms share the space.", "Our own script averages the atoms' charges, and gives any maximum of the density on a bond between two like atoms of a non-metal or metalloid to those atoms.", "Electrons between the atoms, as in an electride, count as an atom's unless the density has a maximum there."], "values": {"mean_charges_e": {"Ca": 1.29, "Mg": 0.72, "Ga": -3.46}, "charges_of_unlike_sites_e": {"Mg1": 0.05, "Mg2": 1.19, "Mg3": 0.93}, "mean_basin_volumes_Å3": {"Ca": 17.9, "Mg": 17.9, "Ga": 51.6}}, "structure": {"cell": {"a": 7.377, "b": 4.363, "c": 7.978, "beta": 106.2}, "sites": [["Ca", "2e", 0.1931, 0.25, 0.1758], ["Mg", "2e", 0.092, 0.25, 0.6452], ["Mg", "2e", 0.6505, 0.25, 0.4743], ["Mg", "2e", 0.6577, 0.25, 0.1028], ["Ga", "2e", 0.4885, 0.25, 0.748]], "relaxed_in": "r²SCAN", "starting_structure": "a calculated one from the Alexandria database"}, "ground_state": {"method": "r²SCAN", "program": "our DFT code", "energy_above_hull_meV_per_atom": 29, "magnetic_order": "none"}, "run_times": {"this_property": ["Our DFT code, r²SCAN single point with Bader charges (10 atoms, 378 k-points): 15 s on 16 vCPUs (AMD EPYC)."]}}